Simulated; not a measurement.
{"formula": "Zr2TiAu", "space_group": "P4_2/mmc", "property": "orbital make-up of the electronic states", "method": {"name": "r²SCAN, with Löwdin's projections of the states", "program": "our DFT code", "known_error": "In our tests on 61 crystals, our DFT code and VASP agreed within 0.05 eV on a centre and 1 point on a share nine times in ten, but another choice of orbitals often changes a share by 10 to 60% of itself, and typically moves a centre by 0.1 eV, or by 0.3 for an early metal's d and 0.7 for a metal's p."}, "notes": ["Our DFT code projects the states on free atoms' orbitals, made orthogonal by Löwdin's method, and our own script averages over energy, so counts and shares are approximate.", "A shell's centre is the mean energy of the middle 80% of its filled states, over all its element's atoms, and its marks are the means around their 10% and 90% points. Its count includes its share of the bonds, so a formally empty shell has one too.", "Energies are from the Fermi level, and states are counted down to −12 eV, or −17 for Zr 4d and Ti 3d. A shell may have gaps between its marks, so its centre is a mean and needn't be a level. Weight in a distant band can pull a mark far out, and the centre too.", "Densities of states are of both spins, and are converged to about 5%, except beside narrow peaks and in dips. Those at the Fermi level are averaged over about 0.1 eV, so beside a steep edge they take in its tail.", "The rest of the states lies in shells that aren't named, such as most elements' outer s, or in no orbital, as between the atoms. Most metals' empty p shells aren't projected on, so their neighbours' counts and shares take in part of that weight.", "These states are calculated without spin–orbit coupling, which would split Au 5d.", "The remaining notes are on the crystal's structure and ground state.", "r²SCAN can give a metal moments that are too large, or that the real one lacks, and can choose the wrong order."], "values": {"filled_shells": {"Zr 4d": {"electrons_per_atom": 3.2, "centre_eV": -1.49, "lower_mark_eV": -4.8, "upper_mark_eV": -0.3}, "Ti 3d": {"electrons_per_atom": 2.8, "centre_eV": -1.06, "lower_mark_eV": -3.6, "upper_mark_eV": -0.2}, "Au 5d": {"electrons_per_atom": 9.4, "centre_eV": -5.21, "lower_mark_eV": -5.5, "upper_mark_eV": -4.6}}, "states_at_the_fermi_level_per_eV_per_atom": 0.78, "mean_states_per_eV_per_atom_in_ranges_from_the_fermi_level": {"−1.5 to 0 eV": 1.28, "−0.3 to 0 eV": 0.92, "0 to 0.3 eV": 0.59, "0 to 1.5 eV": 1.03}, "shares_at_the_fermi_level_percent": {"Zr 4d": 49, "Ti 3d": 36, "Au 5d": 4, "the rest": 11}, "states_at_the_fermi_level_per_eV_per_atom_of_its_element": {"Zr 4d": 0.76, "Ti 3d": 1.11, "Au 5d": 0.12}}, "structure": {"cell": {"a": 5.37, "c": 5.426}, "sites": [["Zr", "4j", 0.254, 0, 0], ["Ti", "2f", 0.5, 0.5, 0.25], ["Au", "2c", 0, 0.5, 0]], "relaxed_in": "r²SCAN", "starting_structure": "a calculated one from the Open Quantum Materials Database"}, "ground_state": {"method": "r²SCAN", "program": "our DFT code", "energy_above_hull_meV_per_atom": 44, "magnetic_order": "antiferromagnetic"}, "notes_on_the_results": {"notes": ["Within 1.5 eV of the Fermi level the density of states, per eV and atom and averaged over about 0.1 eV, is highest (1.68) at −0.95 eV. It stays above half of that from −1.58 to −0.03 eV, which reaches beyond those 1.5 eV. Within 1.5 eV of the Fermi level it is lowest (0.54) at +0.20 eV."]}, "run_times": {"this_property": ["Our DFT code, r²SCAN single point with density of states (16 atoms, 175 k-points, 972-point k-mesh for the density of states, spin-polarised): 42 s on 16 vCPUs (AMD EPYC)."]}}